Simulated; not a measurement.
{"formula": "Sb2XeF12", "space_group": "P2_1", "property": "electric field gradients and quadrupole couplings", "method": {"name": "r²SCAN+rVV10", "program": "dft", "known_error": "In our tests on 74 crystals, 83 quadrupole couplings of various elements lay typically 10% from the measured ones, and within 25% four times in five, though small ones can be far off."}, "notes": ["The gradients are for atoms at rest. Vzz is the tensor's principal value of largest size. A coupling is the size of eQVzz/h, for the isotope's tabulated quadrupole moment Q (Stone, IAEA, INDC(NDS)-0833, 2021). A site's number counts its element's sites in the structure's order.", "Spin–orbit coupling is left out, which can move the gradients at and beside Sb and Xe. In our tests it moved some heavy elements' by next to nothing, and Bi's in Bi₂Se₃ by over half.", "The remaining notes are on the crystal's structure and ground state.", "In a crystal of molecules, the gap in r²SCAN+rVV10 was typically 35 to 45% narrower than by G₀W₀ in our tests.", "With spin–orbit coupling a gap in r²SCAN+rVV10 is usually too narrow, so it needn't be nearer the real one than the gap without."], "values": {"sites": {"Sb1": {"Vzz_1e21_V_per_m2": -11.7, "asymmetry": 0.63, "Vzz_axis": "towards a neighbouring F", "isotope": "121Sb", "quadrupole_coupling_size_MHz": 153, "highest_NQR_line_MHz": 43.1}, "Sb2": {"Vzz_1e21_V_per_m2": 13.9, "asymmetry": 0.1, "Vzz_axis": "towards a neighbouring F", "isotope": "121Sb", "quadrupole_coupling_size_MHz": 183, "highest_NQR_line_MHz": 54.7}, "Xe": {"Vzz_1e21_V_per_m2": 263, "asymmetry": 0.02, "isotope": "131Xe", "quadrupole_coupling_size_MHz": 725, "highest_NQR_line_MHz": 362}, "F1": {"Vzz_1e21_V_per_m2": 18.5, "asymmetry": 0.14}, "F2": {"Vzz_1e21_V_per_m2": 16.6, "asymmetry": 0.04}, "F3": {"Vzz_1e21_V_per_m2": 16.8, "asymmetry": 0.23}, "F4": {"Vzz_1e21_V_per_m2": 18.0, "asymmetry": 0.04}, "F5": {"Vzz_1e21_V_per_m2": 17.1, "asymmetry": 0.06}, "F6": {"Vzz_1e21_V_per_m2": 16.4, "asymmetry": 0.09}, "F7": {"Vzz_1e21_V_per_m2": 17.9, "asymmetry": 0.02}, "F8": {"Vzz_1e21_V_per_m2": 16.9, "asymmetry": 0.02}, "F9": {"Vzz_1e21_V_per_m2": 16.6, "asymmetry": 0.05}, "F10": {"Vzz_1e21_V_per_m2": 17.0, "asymmetry": 0.05}, "F11": {"Vzz_1e21_V_per_m2": 16.3, "asymmetry": 0.02}, "F12": {"Vzz_1e21_V_per_m2": 35.3, "asymmetry": 0.01}}}, "structure": {"cell": {"a": 7.091, "b": 9.098, "c": 8.034, "beta": 108.47}, "sites": [["Sb", "2a", 0.0499, 0, 0.1363], ["Sb", "2a", 0.3098, 0.2599, 0.6982], ["Xe", "2a", 0.3228, 0.7695, 0.7057], ["F", "2a", 0.0798, 0.6105, 0.7196], ["F", "2a", 0.133, 0.3614, 0.51], ["F", "2a", 0.1352, 0.3372, 0.8458], ["F", "2a", 0.1533, 0.5633, 0.0594], ["F", "2a", 0.1498, 0.8738, 0.0019], ["F", "2a", 0.1357, 0.0991, 0.6511], ["F", "2a", 0.2153, 0.9256, 0.3485], ["F", "2a", 0.2154, 0.1602, 0.1416], ["F", "2a", 0.4498, 0.4354, 0.7746], ["F", "2a", 0.4572, 0.1674, 0.9066], ["F", "2a", 0.4682, 0.1933, 0.5671], ["F", "2a", 0.4793, 0.405, 0.3102]], "relaxed_in": "r²SCAN+rVV10", "starting_structure": "a measured one from the Crystallography Open Database"}, "ground_state": {"method": "r²SCAN+rVV10", "program": "dft", "energy_above_hull_meV_per_atom": 1, "magnetic_order": "none"}, "notes_on_the_results": {"notes": ["By Löwdin's projections, Sb1's p orbital along the axis of Vzz holds 0.48 electrons, and the two across it 0.48 each on average; Sb2's p orbital along the axis of Vzz holds 0.48 electrons, and the two across it 0.48 each on average. These counts move charge from anions to cations, so they compare only between sites with like neighbours, and to about 0.03 electron. In our tests an imbalance of under 0.2 electron followed the gradient poorly.", "The remaining notes are on the crystal's structure and ground state.", "Its volume ends 6% smaller than in the measured structure from which it began. The calculation leaves out thermal and zero-point expansion."]}, "run_times": {"this_property": ["r²SCAN+rVV10 single point with electric field gradients (30 atoms, 80 k-points): 39 s on 16 vCPUs (AMD EPYC).", "r²SCAN+rVV10 single point (30 atoms, 80 k-points): 49 s on 16 vCPUs (AMD EPYC).", "Together these used 23 vCPU-minutes."]}}